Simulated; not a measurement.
{"formula": "Na2LuMoO4(PO4)", "space_group": "Ibca", "property": "point defect", "of": {"defect": "Mo on Lu's site"}, "method": {"name": "DD-RSH-CAM supercell at one k-point, with the atoms held where r²SCAN left them after a search in PBEsol, and corrected for its size, with a higher spin's energy counted from its closed shell's by a second code", "program": "VASP 6.6.1, with our DFT code for the band gap and the permittivities, our DFT code for the energy of a higher spin against its closed shell, and pydefect 0.10.1 for the correction", "known_error": "This sort of defect wasn't checked systematically, but donors' levels deeper than 0.1 eV were 0.4 eV from measured ones on average, and anion vacancies' 0.2 eV. None of those checks against measurement had a state whose energy was counted from its closed shell's by a second code, as one is here."}, "notes": ["Charges from +3 to −1 were calculated, in a supercell of 104 atoms whose images lie 11.3 Å apart. There, at one mean-value k-point, away from Γ, VASP relaxed 22 defect structures with PBEsol, and then, with r²SCAN, the best at each charge that the defect held. A relaxation stops, often at its first step in the second functional, once it is predicted to gain under 4 meV more in the first or 8 meV in the second, and that gain is counted. One that runs out of steps may have up to 50 meV left. The size correction (after Kumagai and Oba) uses a static permittivity of 6 to 26 by axis.", "VASP then ran DD-RSH-CAM on five of the defect's structures and on the perfect cell, with the atoms held. Those are the states that were stable in r²SCAN or might become so, with any other spin that lay lowest in PBEsol but that neither of the two could hold, and the hybrid hasn't tested any other charge. The valence-band top is the perfect cell's highest level, moved by r²SCAN's step from its k-point to the true top, and the gap of 8.2 eV is DD-RSH-CAM's by our DFT code. DD-RSH-CAM's share of exact exchange falls from 100% at short range to 36% at long range, which is the inverse of the crystal's electronic permittivity, and is half way between at 0.4 Å. Where a band edge is made of d levels whose shell isn't full, DD-RSH-CAM's gap can be far too wide: by 1 to 3 eV in the monoxides from MnO to NiO (Liu et al., 2020, J. Phys.: Condens. Matter 32, 015502). In our tests it is 0.7 eV too wide in TiO₂, whose shell is empty, and in LiCoO₂, whose cobalt has no moment, it is 6.5 eV where HSE06 gives 4.2.", "Where Mo has a partly filled d or f shell, its levels are less sure, since its structures and spins come from semilocal functionals, and a hybrid too can misplace such a shell.", "The remaining notes are on the crystal's structure and ground state.", "In a wide-gap oxide of Ti, V, Nb, Ta, Mo or W, the gap in r²SCAN is typically 0 to 15% below the measured edge of absorption, by our tests."], "caution": "Some of these results are doubtful; see the notes after them.", "structure": {"cell": {"a": 6.772, "b": 11.962, "c": 17.936}, "sites": [["Na", "16f", 0.0077, 0.0588, 0.1536], ["Lu", "8d", 0.25, 0.3207, 0], ["Mo", "8e", 0, 0.25, 0.3239], ["P", "8d", 0.25, 0.0676, 0], ["O", "16f", 0.0387, 0.1296, 0.7701], ["O", "16f", 0.0728, 0.1482, 0.0069], ["O", "16f", 0.214, 0.2278, 0.3802], ["O", "16f", 0.2402, 0.009, 0.5684]], "relaxed_in": "r²SCAN", "starting_structure": "a calculated one from the Materials Project"}, "values": {"host_band_gap_eV": 8.19, "stable_charges": [3, 2, 1, 0, -1], "transition_levels": [{"charges": "+3/+2", "above_valence_band_eV": 2.13, "below_conduction_band_eV": 6.06}, {"charges": "+2/+1", "above_valence_band_eV": 3.08, "below_conduction_band_eV": 5.11}, {"charges": "+1/0", "above_valence_band_eV": 4.76, "below_conduction_band_eV": 3.43}, {"charges": "0/-1", "above_valence_band_eV": 6.46, "below_conduction_band_eV": 1.73}]}, "ground_state": {"method": "r²SCAN", "program": "our DFT code", "energy_above_hull_meV_per_atom": 19, "magnetic_order": "none"}, "notes_on_the_results": {"notes": ["As the Fermi level rises through the gap, the defect's charge goes from +3 to +2, then +1, then 0, then −1. (+3/+2) lies 2.13 eV above the valence-band top and 6.06 eV below the conduction-band bottom. (+2/+1) lies 3.08 eV above the valence-band top and 5.11 eV below the conduction-band bottom. (+1/0) lies 4.76 eV above the valence-band top and 3.43 eV below the conduction-band bottom. (0/−1) lies 6.46 eV above the valence-band top and 1.73 eV below the conduction-band bottom.", "At a charge of +3, it has 8 O at 1.90 to 2.29 Å, where Lu had 8 O at 2.22 to 2.39 Å. At a charge of +2, with one unpaired electron and 85% of the atoms' spin on one Mo, it has 8 O at 1.98 to 2.25 Å, where Lu had 8 O at 2.22 to 2.39 Å. At a charge of +1, with two unpaired electrons and 93% of the atoms' spin on one Mo, it has 6 O at 1.99 to 2.13 Å, where Lu had 8 O at 2.22 to 2.39 Å (of which 2 O are now 2.62 Å away), and lies 0.3 Å off the site. At a charge of 0, with three unpaired electrons and 94% of the atoms' spin on one Mo, it has 6 O at 2.06 to 2.26 Å, where Lu had 8 O at 2.22 to 2.39 Å (of which 2 O are now 2.70 to 3.01 Å away). At a charge of −1, with four unpaired electrons and 64% of the atoms' spin on one Mo, it has 6 O at 2.01 to 2.28 Å, where Lu had 8 O at 2.22 to 2.39 Å (of which 2 O are now 2.69 to 3.03 Å away).", "Where a closed shell's last filled and first empty orbitals lay close in energy and were at least partly localised, our DFT code relaxed it in r²SCAN both without spin and as a triplet. For the charge of −1, where they lay 0.40 eV apart, the triplet was then relaxed in VASP too, and there it lies 0.92 eV lower than the closed shell, and so takes its place. The same test on that triplet gave a quintet, which was then relaxed in VASP too, and there it lies 0.07 eV lower than the triplet, and so takes its place. So the spin at −1 is unsure in r²SCAN. Our DFT code then ran DD-RSH-CAM on both spins, each held at its own structure in r²SCAN. The higher spin's energy is VASP's for the closed shell plus our DFT code's difference, and its atoms' spins are our DFT code's, by Hirshfeld's partition. In DD-RSH-CAM the triplet at −1 is 2.38 eV lower than the closed shell. In DD-RSH-CAM the quintet at −1 is 2.52 eV lower than the closed shell, and takes its place. No state with opposed spins and no net moment was sought.", "At a charge of +3, DD-RSH-CAM leaves a force of 2.0 eV/Å, net of any in the perfect cell, on an atom, so that state might gain up to some tenths of an eV by relaxing.", "Each charge's spin was chosen at a k-point that splits degenerate levels, and in PBEsol unless another came close there or a triplet was run as above, so a higher one may be the true one. Only the nearest neighbours are listed, so longer bonds may be left out.", "In the study in r²SCAN, the last electron at a charge of −1 is bound hardly more deeply, if at all, than one that traps itself in the perfect crystal, which gains 1.40 eV with its self-interaction avoided. So it may belong or pass to the host, and that charge may not be stable."]}, "run_times": {"this_property": ["Our DFT code, r²SCAN DFPT permittivity and Born charges with their ground state (52 atoms, 16 k-points, further k-points of its own for the field's response): 52 s on 16 vCPUs (Intel Xeon).", "Our DFT code, RPA@r²SCAN dielectric matrix at one q-point with its ground state (52 atoms, 3 k-points, 3,031 empty bands, 100 eV screening cutoff): 9.0 min on 16 vCPUs (Intel Xeon).", "Our DFT code, DD-RSH-CAM single point (52 atoms, 16 k-points): 3.3 min on 32 vCPUs (AMD EPYC).", "Our DFT code, DD-RSH-CAM's screened stand-in single point with band energies (52 atoms, 16 k-points, bands at 2 k-points): 3.8 min on 32 vCPUs (AMD EPYC).", "Our DFT code, r²SCAN single point (52 atoms, 16 k-points): 37 s on 4 vCPUs (Intel Xeon).", "Our DFT code, HSE06 single point with band energies (52 atoms, 16 k-points, bands at 2 k-points): 4.6 min on 32 vCPUs (Intel Xeon).", "Our DFT code, r²SCAN single point with band energies (52 atoms, 45 k-points, bands at 4 k-points): 22 s on 16 vCPUs (Intel Xeon).", "Our DFT code, r²SCAN DFPT Γ-point phonons, permittivity and Born charges with their ground state (52 atoms, 16 k-points, further k-points of its own for the field's response): 9.2 min on 16 vCPUs (Intel Xeon).", "pydefect, finite-size charge corrections, 31 runs: 2 to 5 s each on 4 vCPUs, summing to 87 s.", "Our DFT code, r²SCAN relaxation of a supercell's atoms, to compare its spins, 4 runs (104 atoms, 1 k-point): from 3.0 min (3 steps) to 15 min (spin-polarised, 12 steps) on 4 vCPUs (Intel Xeon), summing to 31 min.", "Our DFT code, DD-RSH-CAM single point of a supercell, to compare its spins, 3 runs (104 atoms, 1 k-point): from 13 min to 22 min (spin-polarised) on 4 vCPUs (Intel Xeon), summing to 55 min.", "Its runs, timed or not, include those on the perfect crystal, and the semilocal search for the defect's structures."]}}